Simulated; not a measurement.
{"formula": "LaMgNiAl", "space_group": "Amm2", "property": "electric field gradients and quadrupole couplings", "method": {"name": "r²SCAN", "program": "our DFT code", "known_error": "In our tests on 74 crystals, 83 quadrupole couplings of various elements lay typically 10% from the measured ones, and within 25% four times in five, though small ones can be far off."}, "notes": ["The gradients are for atoms at rest. Vzz is the tensor's principal value of largest size. A coupling is the size of eQVzz/h, for the isotope's tabulated quadrupole moment Q (Stone, IAEA, INDC(NDS)-0833, 2021). A site's number counts its element's sites in the structure's order."], "caution": "Some of these results are doubtful; see the notes after them.", "values": {"sites": {"La1": {"Vzz_1e21_V_per_m2": -8.31, "asymmetry": 0.2, "isotope": "139La", "quadrupole_coupling_size_MHz": 41.4, "highest_NQR_line_MHz": 8.83}, "La2": {"Vzz_1e21_V_per_m2": -8.39, "asymmetry": 0.11, "isotope": "139La", "quadrupole_coupling_size_MHz": 41.8, "highest_NQR_line_MHz": 8.94}, "Mg": {"Vzz_1e21_V_per_m2": 1.0, "asymmetry": 0.4, "isotope": "25Mg", "quadrupole_coupling_size_MHz": 4.79, "highest_NQR_line_MHz": 1.4}, "Ni1": {"Vzz_1e21_V_per_m2": 5.59, "asymmetry": 0.26, "isotope": "61Ni", "quadrupole_coupling_size_MHz": 21.9, "highest_NQR_line_MHz": 11.1}, "Ni2": {"Vzz_1e21_V_per_m2": 10.7, "asymmetry": 0.12, "isotope": "61Ni", "quadrupole_coupling_size_MHz": 42.0, "highest_NQR_line_MHz": 21.0}, "Al": {"Vzz_1e21_V_per_m2": 1.19, "asymmetry": 0.53, "Vzz_axis": "at 77° to its shortest bond (to Ni)", "isotope": "27Al", "quadrupole_coupling_size_MHz": 4.22, "highest_NQR_line_MHz": 1.21}}}, "structure": {"cell": {"a": 7.527, "b": 4.347, "c": 10.005}, "sites": [["La", "2a", 0, 0, 0], ["La", "2b", 0.5, 0, 0.1074], ["Mg", "4c", 0.1992, 0, 0.7182], ["Ni", "2a", 0, 0, 0.2866], ["Ni", "2b", 0.5, 0, 0.8561], ["Al", "4c", 0.3089, 0, 0.3965]], "relaxed_in": "r²SCAN", "starting_structure": "a calculated one from the Open Quantum Materials Database"}, "ground_state": {"method": "r²SCAN", "program": "our DFT code", "energy_above_hull_meV_per_atom": 34, "magnetic_order": "none"}, "notes_on_the_results": {"notes": ["By Löwdin's projections, Al's p orbital along the axis of Vzz holds 0.91 electrons, and the two across it 0.88 each on average. These counts move charge from anions to cations, so they compare only between sites with like neighbours, and to about 0.03 electron. In our tests an imbalance of under 0.2 electron followed the gradient poorly.", "The gradient at Ni1 and Ni2 is less sure than the known error says. In our repeats of gradients over 0.3 × 10²¹ V/m² that passed our other checks, our DFT code's and VASP's sizes differed by over a quarter at 17 of 48 sites of Ni and 12 of 44 of Ir, against 4% of all others.", "At La1, La2, Mg, Ni1 and Ni2, a coarser mesh of k-points may change the gradient by up to a quarter, or by 0.04 × 10²¹ V/m² where it is small."]}, "run_times": {"this_property": ["Our DFT code, r²SCAN single point with electric field gradients, 2 runs (8 atoms): 19 s (1,344 k-points) and 33 s (2,700 k-points) on 16 vCPUs (AMD EPYC).", "Our DFT code, r²SCAN single point (8 atoms, 540 k-points): 41 s on 4 vCPUs (AMD EPYC).", "Together these used 17 vCPU-minutes."]}}